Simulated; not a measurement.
{"material": "anatase TiO₂ with 2 Al for Ti and 1 O vacancy in 16 formula units, with its cations in a quasi-random order, stress-free", "wanted": "its permittivity, soft modes and gap, as a capacitor's dielectric", "series": ["anatase TiO₂ with n times 2 Al for Ti and 1 O vacancy, with its cations in a quasi-random order, stress-free: the share changes"], "method": "Plane-wave PAW DFT in VASP 6.6.1 (a patched build, r10), at 0 K and without spin, in a neutral periodic cell, Ti₁₄Al₂O₃₁. It has a cutoff of 600 eV, mostly the GW potentials, a correction for Pulay stress, and 4 k-points, moved a quarter of a step off Γ. Its cations' order is the one in that cell whose pair correlations are nearest to a random alloy's. The learned potential PET-MAD relaxed all 8 distinct arrangements of its vacancies. It then searched for distortions from 178 shaken starts, and PBEsol relaxed its lowest 4 minima and went on from the lowest. The arrangements had two searches, of which the second and longer favoured symmetric ones, and replaced the first only if PBEsol put it 3 meV per formula unit lower. Each functional relaxed the atoms and the lattice itself, and went on downhill wherever a vibration at Γ was unstable, alone or with a strain, whose stiffness was taken from the learned potential. So only distortions with this cell's period were tried. Force constants are by central differences: along all 138 directions in PBEsol, and along the soft and polar ones (24 in r²SCAN+rVV10 and 33 in the LDA) in the others, with PBEsol's between the rest. Optical permittivities and Born charges are by perturbation theory, which VASP doesn't have for meta-GGAs. So each permittivity that is labelled r²SCAN+rVV10 has that functional's structure and forces, but PBEsol's optical part and Born charges on that structure. For fields of 1 MV/cm, the atoms are relaxed at fixed strain under the field's forces on their zero-field Born charges, with the symmetry that the field leaves. Gaps are on a finer mesh through Γ. A hybrid's is for the r²SCAN+rVV10 structure, as PBEsol's gap there plus the hybrid's change from it on a coarse mesh. The dielectric-dependent hybrid is PBE0 with its share of exact exchange set to 1 over PBEsol's mean optical permittivity there.", "definitions": "Permittivities are relative and at fixed strain, for one domain with classical ions at 0 K, and have no part from moving walls, hopping defects or carriers. a, b and c are the conventional axes of the ideal anatase structure, as this cell deforms them. Where it shears them, values along a, b and c are along the three perpendicular directions that lie nearest to them. A mean is a third of the trace. A numerical range is for every force constant being 0.1 eV/Å² stiffer or softer, and a permittivity is given as over a value where a direction that carries a dipole is too flat to resolve. The permittivity between two fields is the change in electric displacement over the change in field, each applied to the relaxed cell. An axis's soft mode is the lowest transverse vibration that gives at least a tenth of the ions' permittivity along it, or else the one that gives most. Where several give about a tenth, a slight change in the forces can change which that is. A negative frequency is an imaginary one. A polar distortion is one that allows a polarisation which the ions on their ideal sites wouldn't, and may be only a dopant's off-centring. Shifts are from the nearest ideal sites, less the anions' mean shift. Their polarisation has no part from the electrons, and includes that of the atoms that move around a dopant or vacancy, which isn't ferroelectricity. Space groups hold within 0.012 Å, and coordinations are Hoppe's effective ones. A cell's framework is the bonds of the cations on Ti's sites, up to 1.3 times each one's mean length. The cell counts as its phase while it keeps most of the ideal framework's bonds, gains few others, and keeps roughly its shape, so it may be tilted, distorted, or rebuilt around a dopant.", "known_errors": ["Against measurements, where the first method is judged by marks that were set beforehand. In these checks alone, a cell with any polar distortion counts as having a 1/ε of 0, since none of the measured crystals is ferroelectric.", "1/ε of rutile, anatase, SnO₂ and GeO₂ at room temperature, in r²SCAN+rVV10, PBEsol and the LDA: 7 values are off by a mean 27%, 31% and 21%, or with signs −23%, −31% and −19% (mark 20%). That misses.", "1/ε of rutile, titanates and BaZrO₃ under 50 K, in r²SCAN+rVV10, PBEsol and the LDA: 6 values are off by a mean 32%, 49% and 31%, or with signs −27%, −49% and −2.7% (mark 20%). That misses.", "1/ε between undoped oxides or their axes, in r²SCAN+rVV10, PBEsol and the LDA: 20 changes are off by 23%, 24% and 26% of their mean size (mark 50%); the sign is right in 20, 20 and 20 of 20 (mark 80%). That passes. Scored again afterwards, with each polar cell's own permittivity: 20 changes are off by 24%, 26% and 26% of their mean size; the sign is right in 20, 19 and 20 of 20.", "1/ε with doping or alloying, in rutile, perovskites and MgO, where Al in rutile has only a sign, in r²SCAN+rVV10, PBEsol and the LDA: 7 changes are off by 132%, 122% and 136% of their mean size (mark 50%); the sign is right in 8, 5 and 7 of 10 (mark 80%). That misses. Scored again afterwards, with each polar cell's own permittivity: 7 changes are off by 62%, 72% and 63% of their mean size; the sign is right in 8, 6 and 7 of 10.", "SrTiO₃'s permittivity between ±1 MV/cm at room temperature, from a fit that is probably extrapolated, and which of two directions in rutile a field lowers more, in r²SCAN+rVV10, PBEsol and the LDA: 1 value is off by 39%, 54% and 17%, or with signs 39%, 54% and 17% (mark 30%); the sign is right in 1, 1 and 1 of 1 (mark 100%). That misses.", "Undoped oxides' soft modes at room temperature, in r²SCAN+rVV10, PBEsol and the LDA: 11 values are off by a mean 17%, 27% and 15%, or with signs −14%, −27% and −9% (mark 15%). That misses.", "Undoped oxides' lattice constants at room temperature, in r²SCAN+rVV10, PBEsol and the LDA: 12 values are off by a mean 0.2%, 0.3% and 1.2%, or with signs −0.2%, −0.3% and −1.2% (mark 0.5%). That passes.", "Undoped oxides' optical permittivity, which for the first method is PBEsol's on its structure, in r²SCAN+rVV10, PBEsol and the LDA: 7 values are off by a mean 15%, 16% and 15%, or with signs 15%, 16% and 15% (mark 10%). That misses.", "Undoped oxides' gaps, mostly optical ones, in HSE06, the dielectric-dependent hybrid, r²SCAN+rVV10, PBEsol and the LDA: 18 values are off by a mean 8%, 6%, 29%, 42% and 40%, or with signs −2.6%, 3.0%, −29%, −42% and −40% (mark 10%); 11 changes are off by 38%, 20%, 38%, 48% and 43% of their mean size (mark 50%); the sign is right in 10, 11, 10, 9 and 10 of 11 (mark 80%). That passes.", "A ferroelectric cell's permittivity is that of one frozen domain. So a dopant or strain that makes it more polar can lower it here, and yet raise it at room temperature, by bringing the Curie point nearer. No such permittivity has a check against measurements.", "A finer k-mesh moved a soft mode's force constant by up to 0.1 eV/Å² in rutile, anatase and SrTiO₃, which is about 3% of a permittivity of 100, and 30% of one of 1,000. Equivalent axes can differ by as much. Four cases were repeated whole on finer meshes, which moved their gaps by under 1%.", "In the first 63 repeats in Quantum ESPRESSO, with other potentials, PBEsol's 1/ε differed by a median 3%. Soft crystals differed more: KTaO₃'s permittivity was about 330 here and 2,500 there, and BaO's 109 and 75.", "A doped cell is one arrangement, and not an average over them. So the arrangement, and the cell's shape, can decide the sign of a change, and of a trend with the share.", "The learned potential slightly favours polar forms. Of the first 135 cells that were searched again from another seed, two ended lower, by 1 and 4 meV per formula unit. "], "static_permittivity_along_a_b_c": {"r²SCAN+rVV10": [41.7, 39.8, 22.5], "PBEsol": [45.9, 41.7, 23.8], "LDA": [38.8, 37.2, 22.2]}, "mean_static_permittivity": {"r²SCAN+rVV10": 34.7, "PBEsol": 37.1, "LDA": 32.7}, "optical_permittivity_along_a_b_c": {"PBEsol on the r²SCAN+rVV10 structure": [5.99, 6.22, 5.73], "PBEsol": [5.95, 6.2, 5.72], "LDA": [6.05, 6.26, 5.73]}, "along a (the most polarisable axis in PBEsol)": {"static_permittivity's_numerical_range": {"r²SCAN+rVV10": [41.0, 42.5], "PBEsol": [45.0, 46.9], "LDA": [38.1, 39.6]}, "permittivity_between_fields_of_±1_MV_per_cm": {"r²SCAN+rVV10": 41.6, "PBEsol": 45.6, "LDA": 39.3}, "polarisation_gained_in_each_field_uC_per_cm2": {"r²SCAN+rVV10": [3.61, 3.57], "PBEsol": [3.96, 3.93], "LDA": [3.43, 3.34]}, "energy_stored_in_each_field_J_per_cm3": {"r²SCAN+rVV10": [1.81, 1.78], "PBEsol": [1.98, 1.95], "LDA": [1.73, 1.67]}}, "soft_mode_along_a_b_c_per_cm": {"r²SCAN+rVV10": [275, 275, 321], "PBEsol": [262, 147, 310], "LDA": [464, 293, 358]}, "its_share_of_the_ions'_permittivity": {"r²SCAN+rVV10": [0.13, 0.11, 0.15], "PBEsol": [0.1, 0.09, 0.13], "LDA": [0.07, 0.08, 0.37]}, "the_cell's_lowest_and_highest_optical_vibration_per_cm": {"PBEsol": [66, 908]}, "gap_eV": {"r²SCAN+rVV10": 2.81, "PBEsol": 2.46, "LDA": 2.38, "HSE06": 3.96, "dielectric-dependent hybrid": 3.93}, "dielectric-dependent_hybrid's_share_of_exact_exchange": 0.167, "space_group": {"r²SCAN+rVV10": "P1, whose arrangement is itself polar", "PBEsol": "P1, whose arrangement is itself polar", "LDA": "P1, whose arrangement is itself polar"}, "a_b_c_A": {"r²SCAN+rVV10": [3.772, 3.739, 9.539], "PBEsol": [3.778, 3.732, 9.571], "LDA": [3.733, 3.711, 9.476]}, "angles_deg": {"r²SCAN+rVV10": [90.1, 89.7, 90.0], "PBEsol": [90.0, 89.6, 90.0], "LDA": [90.1, 89.9, 90.0]}, "volume_per_formula_unit_A3": {"r²SCAN+rVV10": 33.63, "PBEsol": 33.74, "LDA": 32.82}, "mean_polar_shift_of_Ti_along_a_b_c_A": {"r²SCAN+rVV10": [-0.029, -0.01, -0.025], "PBEsol": [-0.033, -0.009, -0.026], "LDA": [-0.024, -0.009, -0.023]}, "polarisation_of_the_ions'_shifts_by_formal_charges_uC_per_cm2": {"r²SCAN+rVV10": 5.2, "PBEsol": 5.8, "LDA": 4.6}, "what_explains_them_in_r²SCAN+rVV10": {"by_element": {"Ti": {"mean_bond_A": 1.932, "shortest_bond_A": 1.777, "coordination": 5.7, "largest_shift_A": 0.26, "mean_PBEsol_born_charge_along_a_b_c_e": [5.92, 6.25, 5.41]}, "Al": {"mean_bond_A": 1.868, "shortest_bond_A": 1.779, "coordination": 5.5, "largest_shift_A": 0.19, "mean_PBEsol_born_charge_along_a_b_c_e": [3.12, 3.69, 3.49]}, "O": {"largest_shift_A": 0.34, "mean_PBEsol_born_charge_along_a_b_c_e": [-2.88, -3.06, -2.67]}}, "framework's_bonds": {"ideal": 93, "lost": 0, "new": 0}, "cations_on_the_sites_beside_each_anion_vacancy": ["Al Ti Ti"], "valence_edge": {"over_the_mean_potential_at_the_oxygen_cores_eV": 122.28, "elements'_shares": {"O": 0.96}}, "conduction_edge": {"over_the_mean_potential_at_the_oxygen_cores_eV": 125.09, "elements'_shares": {"Ti": 0.95, "O": 0.05}}}, "changes": {"from": "anatase TiO₂, stress-free", "1000 over the mean static permittivity": {"r²SCAN+rVV10": 7.8, "PBEsol": 7.6, "LDA": 8.1, "methods_agree_on_the_sign": "yes"}, "the permittivity between fields of ±1 MV/cm along the most polarisable axis": {"r²SCAN+rVV10": -15.7, "PBEsol": -17.0, "LDA": -13.8, "methods_agree_on_the_sign": "yes"}, "the gap, in eV": {"r²SCAN+rVV10": 0.26, "PBEsol": 0.32, "LDA": 0.27, "HSE06": 0.27, "dielectric-dependent hybrid": 0.43, "methods_agree_on_the_sign": "yes"}}, "r²SCAN+rVV10_structure": {"cell_A": [[7.544, -0.001, 0.018], [-0.001, 7.477, -0.004], [0.023, -0.005, 9.539]], "fractional_positions": {"Ti": "0.9974 0.9985 0.9974; 0.2259 0.2518 0.5054; 0.9752 0.2512 0.2513; 0.2500 0.9989 0.7510; 0.9962 0.5019 0.9977; 0.2549 0.7473 0.4987; 0.0029 0.7509 0.2542; 0.2542 0.5010 0.7594; 0.5008 0.9894 0.9935; 0.5044 0.2534 0.2236; 0.7493 0.0002 0.7444; 0.7460 0.7441 0.4983; 0.5029 0.7479 0.2437; 0.7460 0.4998 0.7540", "Al": "0.7705 0.2509 0.5132; 0.4996 0.5034 0.9955", "O": "0.0042 0.0051 0.2141; 0.2462 0.2506 0.7106; 0.9973 0.2532 0.4615; 0.2469 0.0049 0.9564; 0.2663 0.0038 0.5412; 0.9842 0.2493 0.0493; 0.9996 0.9984 0.7912; 0.0039 0.4958 0.2143; 0.2448 0.7494 0.7056; 0.0022 0.7472 0.4602; 0.2494 0.4967 0.9613; 0.2724 0.4960 0.5417; 0.9995 0.7517 0.0468; 0.2524 0.7506 0.2909; 0.9998 0.5015 0.7947; 0.5068 0.9986 0.1995; 0.7559 0.2513 0.7062; 0.2849 0.2503 0.3150; 0.7505 0.9976 0.9548; 0.7366 0.0081 0.5386; 0.5012 0.2529 0.0315; 0.7304 0.2507 0.3170; 0.5000 0.9960 0.7882; 0.5059 0.5031 0.1964; 0.7552 0.7491 0.7021; 0.5007 0.7511 0.4527; 0.7480 0.5035 0.9597; 0.7313 0.4921 0.5382; 0.4946 0.7478 0.0332; 0.7528 0.7500 0.2903; 0.5001 0.5031 0.7977"}}, "run_times": ["a search with the learned potential PET-MAD (47 atoms): 262 s on 16 vCPUs (AMD EPYC).", "a search with the learned potential PET-MAD (47 atoms): 430 s on 32 vCPUs (AMD EPYC).", "PBEsol relaxation in VASP, 6 runs (47 atoms): 228 to 1,246 s each on 32 vCPUs (AMD EPYC, Intel Xeon).", "PBEsol forces on displaced atoms in VASP, 11 runs (47 atoms): 1,113 to 3,224 s each on 32 vCPUs (AMD EPYC, Intel Xeon).", "r²SCAN+rVV10 relaxation in VASP, 2 runs (47 atoms): 926 to 1,428 s each on 32 vCPUs (AMD EPYC).", "PBEsol permittivity and Born charges by perturbation theory in VASP, 2 runs (47 atoms): 1,575 to 1,617 s each on 32 vCPUs (AMD EPYC, Intel Xeon).", "r²SCAN+rVV10 forces on displaced atoms in VASP, 8 runs (47 atoms): 683 to 1,956 s each on 32 vCPUs (AMD EPYC, Intel Xeon).", "r²SCAN+rVV10 relaxation under constant forces in VASP, 2 runs (47 atoms): 1,244 to 1,270 s each on 32 vCPUs (AMD EPYC).", "r²SCAN+rVV10 levels on a fine mesh in VASP (47 atoms): 1,615 s on 32 vCPUs (AMD EPYC).", "PBEsol relaxation under constant forces in VASP, 2 runs (47 atoms): 195 to 361 s each on 32 vCPUs (AMD EPYC, Intel Xeon).", "PBEsol levels on a fine mesh in VASP, 2 runs (47 atoms): 761 to 779 s each on 32 vCPUs (AMD EPYC).", "LDA relaxation in VASP (47 atoms): 552 s on 32 vCPUs (AMD EPYC).", "LDA forces on displaced atoms in VASP, 8 runs (47 atoms): 139 to 2,639 s each on 32 vCPUs (AMD EPYC, Intel Xeon).", "LDA permittivity and Born charges by perturbation theory in VASP (47 atoms): 948 s on 32 vCPUs (AMD EPYC).", "LDA relaxation under constant forces in VASP, 2 runs (47 atoms): 254 to 339 s each on 32 vCPUs (AMD EPYC).", "LDA levels on a fine mesh in VASP (47 atoms): 470 s on 32 vCPUs (Intel Xeon).", "HSE06 single point in VASP (47 atoms): 1,344 s on 32 vCPUs (AMD EPYC).", "dielectric-dependent hybrid single point in VASP (47 atoms): 1,780 s on 32 vCPUs (AMD EPYC)."]}